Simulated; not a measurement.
{"material": "amorphous GaYO₃ on SiGe", "family": "amorphous insulators on silicon, germanium and other cubic channels", "design": {"channel": "SiGe", "host": "Ga", "guest": "Y", "share": 0.5, "nitrogen": 0}, "what": "one periodic stack of amorphous GaYO₃ and SiGe(001), with two interfaces", "formula": "Ga25Y25Ge44O91Si44", "method": "A stack is periodic, with two abrupt interfaces on SiGe(001), and has no native oxide, interlayer, hydrogen or fixed charge. The insulator has just enough extra anions to take the electrons of the faces' cut bonds. The channel is an unstrained, ordered cell of eight atoms, and not a random alloy. The insulator was melted and quenched between the faces by the learned potential PET-MAD, with every mass set to 25 u, under restraints that keep the channel whole, its back bonds free of anions, the anions apart and the film unpolarised. Then r²SCAN relaxed it for up to about eight steps at one k-point, with the channel's inner planes held, and lined up the two sides by the potentials at their atoms. The insulator's edges are medians over 6 cells of the glass alone, which PET-MAD quenched and r²SCAN relaxed. They are from PBE0 with 1/ε∞ of exact exchange, in one snapshot of PET-MAD's zero-point and 300 K vibrations. The channel's edges are HSE06's at r²SCAN's lattice, with the valence edge raised as spin–orbit coupling raises r²SCAN's. The code is our DFT code, but for the channel's lattice and spin–orbit shift and the glass's ε∞, which are VASP's.", "check_against_measurements": {"summary": "This method failed its check, against internal photoemission from one group on 12 channels and photoemission from seven groups on silicon. Between channels, a change in the insulator's conduction edge over the channel's valence edge was 0.68 eV off (root mean square), where 0.5 was allowed and predicting no change gives 0.70. A change of insulator was 0.69 eV off for electrons, against 0.64, and 0.87 for holes, against 0.92. Without silica, both were about twice as far off as predicting no change. Against internal photoemission, the conduction edges of insulators other than silica lay 0.5 eV too low on silicon, on average, and 0.5 eV too high on germanium. Barriers for holes were 0.7 eV too high on average, and Al₂O₃'s and HfO₂'s on silicon 0.9 to 2.3 eV too high. Nine of the alloy channels weren't compared, SiGe among them. The channel's gap, which the barrier for electrons subtracts, is unchecked, as are the density, the permittivity and the bonds.", "properties": {}}, "caveats": ["The potential feels no long-range field, and it sets where the ions near the interface end up, and so the interface's dipole. Melting eight pairs again in r²SCAN moved their mean barriers by up to 0.7 eV, and the standard errors leave that out.", "A stack has a gap if r²SCAN gives it over 0.3 eV at its one k-point. The others are averaged in, and the mean is unsound if they are the majority.", "By our own rule, a cell is partly crystallised if its cations' strongest Bragg peak is over half a perfect crystal's. Glassy ones have 0.15 to 0.4 of it, and some lie between.", "The hybrid's gaps of these glasses can miss those of real films by about 2 eV either way. Silica's is 9.9 eV against a measured 8.9 (Afanas'ev and Stesmans, 2000)."], "this_stack": {"electron_barrier_ev": 0.632, "hole_barrier_ev": 3.912, "r2scan_gap_at_one_k_point_ev": 1.044}, "mean_of_all_stacks": {"electron_barrier_ev": 0.997, "hole_barrier_ev": 3.546, "percent_with_a_gap": 90.0}, "partly_crystallised": false, "strongest_bragg_peak_of_the_cations": 0.136, "mean_atom_of_the_channel_faces": {"bonds_to_insulator_anions": 2.125, "bonds_to_insulator_cations": 0.0, "bonds_along_the_face": 0.0, "share_with_under_four_bonds": 0.0}, "largest_force_left_ev_angstrom": 0.094, "quench_ps": 13.8, "structure_from_learned_potential": {"lattice_angstrom": [[11.106, 0.0, 0.0], [0.0, 11.106, 0.0], [0.0, 0.0, 32.004]], "sites_fractional": [["Si", 0.9917, 0.9811, 0.4339], ["Ge", 0.2671, 0.2632, 0.4319], ["Si", 0.9933, 0.4674, 0.4329], ["Ge", 0.2503, 0.7689, 0.4314], ["Si", 0.4817, 0.9584, 0.4395], ["Ge", 0.7561, 0.2785, 0.4353], ["Si", 0.47, 0.4945, 0.4539], ["Ge", 0.797, 0.7649, 0.4347], ["Si", 0.125, 0.3681, 0.3871], ["Ge", 0.3943, 0.1157, 0.3943], ["Si", 0.1177, 0.8798, 0.3866], ["Ge", 0.3845, 0.6193, 0.3954], ["Si", 0.6104, 0.3905, 0.3932], ["Ge", 0.8749, 0.1257, 0.395], ["Si", 0.6271, 0.8666, 0.3951], ["Ge", 0.8939, 0.6173, 0.3899], ["Si", 0.999, 0.2428, 0.3473], ["Ge", 0.2518, 0.0068, 0.348], ["Si", 0.0049, 0.7485, 0.3454], ["Ge", 0.2505, 0.5044, 0.3481], ["Si", 0.5078, 0.2518, 0.3489], ["Ge", 0.7451, 0.0011, 0.3501], ["Si", 0.5046, 0.7458, 0.3494], ["Ge", 0.7454, 0.5014, 0.3485], ["Si", 0.1223, 0.125, 0.3036], ["Ge", 0.3778, 0.375, 0.3036], ["Si", 0.1223, 0.625, 0.3036], ["Ge", 0.3778, 0.875, 0.3036], ["Si", 0.6223, 0.125, 0.3036], ["Ge", 0.8778, 0.375, 0.3036], ["Si", 0.6223, 0.625, 0.3036], ["Ge", 0.8778, 0.875, 0.3036], ["Si", 0.0027, 0.0, 0.2603], ["Ge", 0.2472, 0.25, 0.2603], ["Si", 0.0027, 0.5, 0.2603], ["Ge", 0.2472, 0.75, 0.2603], ["Si", 0.5027, 0.0, 0.2603], ["Ge", 0.7472, 0.25, 0.2603], ["Si", 0.5027, 0.5, 0.2603], ["Ge", 0.7472, 0.75, 0.2603], ["Si", 0.1223, 0.375, 0.2169], ["Ge", 0.3778, 0.125, 0.2169], ["Si", 0.1223, 0.875, 0.2169], ["Ge", 0.3778, 0.625, 0.2169], ["Si", 0.6223, 0.375, 0.2169], ["Ge", 0.8778, 0.125, 0.2169], ["Si", 0.6223, 0.875, 0.2169], ["Ge", 0.8778, 0.625, 0.2169], ["Si", 0.0027, 0.25, 0.1735], ["Ge", 0.2472, 0.0, 0.1735], ["Si", 0.0027, 0.75, 0.1735], ["Ge", 0.2472, 0.5, 0.1735], ["Si", 0.5027, 0.25, 0.1735], ["Ge", 0.7472, 0.0, 0.1735], ["Si", 0.5027, 0.75, 0.1735], ["Ge", 0.7472, 0.5, 0.1735], ["Si", 0.1223, 0.125, 0.1301], ["Ge", 0.3778, 0.375, 0.1301], ["Si", 0.1223, 0.625, 0.1301], ["Ge", 0.3778, 0.875, 0.1301], ["Si", 0.6223, 0.125, 0.1301], ["Ge", 0.8778, 0.375, 0.1301], ["Si", 0.6223, 0.625, 0.1301], ["Ge", 0.8778, 0.875, 0.1301], ["Si", 1.0, 0.004, 0.0876], ["Ge", 0.2533, 0.2447, 0.086], ["Si", 0.0004, 0.5035, 0.0863], ["Ge", 0.2443, 0.7542, 0.0841], ["Si", 0.5041, 0.0024, 0.0842], ["Ge", 0.7463, 0.2522, 0.0838], ["Si", 0.4968, 0.5047, 0.0844], ["Ge", 0.7434, 0.7568, 0.0886], ["Si", 0.1255, 0.3761, 0.0452], ["Ge", 0.3932, 0.1359, 0.0382], ["Si", 0.1124, 0.8822, 0.0428], ["Ge", 0.3792, 0.6426, 0.037], ["Si", 0.6085, 0.3707, 0.0411], ["Ge", 0.8892, 0.1303, 0.041], ["Si", 0.6338, 0.8827, 0.0407], ["Ge", 0.8766, 0.6407, 0.0466], ["Si", 0.0333, 0.238, 0.9984], ["Ge", 0.2335, 0.0197, 0.0006], ["Si", 0.9768, 0.7742, 0.9984], ["Ge", 0.2562, 0.4862, 0.9972], ["Si", 0.4777, 0.2908, 0.9821], ["Ge", 0.7826, 0.994, 0.9937], ["Si", 0.5361, 0.7475, 0.9948], ["Ge", 0.7243, 0.5297, 0.0079], ["O", 0.5001, 0.8349, 0.957], ["O", 0.9805, 0.2946, 0.9547], ["Y", 0.483, 0.7402, 0.8345], ["O", 0.0326, 0.6808, 0.9658], ["Ga", 0.3354, 0.2118, 0.558], ["O", 0.172, 0.7539, 0.4807], ["O", 0.6705, 0.1012, 0.7957], ["Ga", 0.0939, 0.1462, 0.5113], ["O", 0.0474, 0.0258, 0.7612], ["O", 0.5892, 0.126, 0.6546], ["O", 0.372, 0.8877, 0.8778], ["O", 0.6086, 0.6987, 0.7816], ["Ga", 0.0138, 0.6234, 0.7077], ["O", 0.9299, 0.5282, 0.8011], ["O", 0.3919, 0.3656, 0.5442], ["Ga", 0.6928, 0.5858, 0.507], ["Ga", 0.2233, 0.2644, 0.7517], ["O", 0.8818, 0.3849, 0.4535], ["Y", 0.6738, 0.0916, 0.7247], ["O", 0.8429, 0.9929, 0.7139], ["Y", 0.6113, 0.2969, 0.5378], ["Ga", 0.9285, 0.4063, 0.6665], ["Ga", 0.5133, 0.9127, 0.9081], ["O", 0.7408, 0.1993, 0.5848], ["O", 0.5524, 0.3441, 0.795], ["Y", 0.8652, 0.8404, 0.6626], ["Y", 0.0545, 0.1516, 0.8211], ["O", 0.3735, 0.3786, 0.4525], ["Y", 0.6689, 0.4765, 0.9068], ["Y", 0.1403, 0.6172, 0.6092], ["O", 0.8275, 0.8624, 0.8008], ["Ga", 0.1751, 0.6735, 0.8609], ["Y", 0.4133, 0.8347, 0.6489], ["O", 0.0629, 0.5025, 0.4762], ["O", 0.8448, 0.2906, 0.7987], ["O", 0.8205, 0.0045, 0.6241], ["O", 0.2677, 0.6115, 0.5537], ["O", 0.8575, 0.4304, 0.8879], ["O", 0.9054, 0.8764, 0.4569], ["Y", 0.3696, 0.0725, 0.8382], ["Ga", 0.9298, 0.3931, 0.7659], ["Y", 0.1537, 0.9653, 0.6012], ["O", 0.3212, 0.9451, 0.706], ["Ga", 0.9049, 0.1128, 0.5823], ["Y", 0.4557, 0.5759, 0.5677], ["Ga", 0.5907, 0.7491, 0.7263], ["O", 0.7579, 0.0733, 0.9463], ["O", 0.5548, 0.4039, 0.6013], ["O", 0.3267, 0.5252, 0.6312], ["O", 0.0417, 0.1594, 0.6188], ["Ga", 0.6395, 0.7773, 0.5815], ["O", 0.5258, 0.7089, 0.6147], ["Ga", 0.9223, 0.9238, 0.7595], ["Ga", 0.499, 0.3056, 0.7407], ["O", 0.6545, 0.2903, 0.7197], ["Ga", 0.9796, 0.4474, 0.8494], ["O", 0.1253, 0.7958, 0.5657], ["O", 0.4007, 0.5763, 0.4892], ["O", 0.9723, 0.9753, 0.5574], ["O", 0.8898, 0.0966, 0.8605], ["O", 0.2114, 0.106, 0.5498], ["O", 0.4042, 0.2013, 0.9475], ["O", 0.4231, 0.9159, 0.7981], ["O", 0.1876, 0.4439, 0.9475], ["Ga", 0.4049, 0.382, 0.6252], ["Y", 0.9609, 0.7987, 0.5299], ["O", 0.3939, 0.4077, 0.9877], ["O", 0.2345, 0.7717, 0.6447], ["O", 0.5429, 0.0656, 0.8835], ["O", 0.2944, 0.2582, 0.615], ["O", 0.5384, 0.9931, 0.4838], ["Y", 0.3388, 0.535, 0.7013], ["O", 0.0754, 0.0378, 0.4694], ["Ga", 0.8337, 0.5786, 0.5931], ["O", 0.3851, 0.2781, 0.8696], ["O", 0.1262, 0.8224, 0.8702], ["O", 0.8056, 0.4691, 0.6342], ["Y", 0.4095, 0.4378, 0.8297], ["O", 0.5841, 0.3266, 0.9454], ["Ga", 0.2177, 0.9258, 0.8999], ["O", 0.667, 0.2802, 0.8722], ["O", 0.5403, 0.5492, 0.8615], ["O", 0.0735, 0.312, 0.8632], ["Y", 0.1634, 0.8328, 0.7053], ["Y", 0.7332, 0.9833, 0.8461], ["Ga", 0.1254, 0.3013, 0.6086], ["O", 0.064, 0.5668, 0.8774], ["O", 0.7048, 0.237, 0.4844], ["O", 0.4503, 0.6902, 0.7043], ["O", 0.5674, 0.9145, 0.7158], ["O", 0.5973, 0.47, 0.4819], ["O", 0.2509, 0.1656, 0.796], ["Y", 0.2172, 0.258, 0.916], ["Y", 0.9924, 0.5065, 0.94], ["O", 0.4832, 0.1397, 0.5526], ["Y", 0.6735, 0.3173, 0.6523], ["O", 0.1746, 0.6252, 0.7172], ["O", 0.1257, 0.3879, 0.5596], ["O", 0.3368, 0.0038, 0.6239], ["O", 0.3643, 0.8755, 0.4475], ["Ga", 0.6879, 0.2617, 0.8131], ["O", 0.8037, 0.6913, 0.4859], ["O", 0.5953, 0.6872, 0.5358], ["O", 0.6194, 0.8356, 0.8718], ["O", 0.8683, 0.2579, 0.6786], ["O", 0.9863, 0.6768, 0.6543], ["O", 0.1438, 0.1528, 0.9783], ["O", 0.6186, 0.6324, 0.9783], ["O", 0.2509, 0.9377, 0.9545], ["O", 0.191, 0.2615, 0.4823], ["O", 0.4479, 0.3479, 0.6806], ["O", 0.748, 0.7273, 0.7097], ["Ga", 0.5218, 0.2236, 0.9019], ["O", 0.918, 0.4908, 0.7181], ["O", 0.0783, 0.426, 0.6443], ["O", 0.0499, 0.9418, 0.6649], ["O", 0.6057, 0.9398, 0.5768], ["O", 0.1984, 0.0826, 0.8766], ["O", 0.1993, 0.1987, 0.6994], ["O", 0.374, 0.8605, 0.5493], ["O", 0.462, 0.1367, 0.7358], ["Ga", 0.4338, 0.9701, 0.7462], ["Y", 0.8071, 0.6814, 0.7748], ["Y", 0.8425, 0.2185, 0.9092], ["O", 0.7969, 0.744, 0.5956], ["O", 0.9759, 0.7694, 0.7372], ["Ga", 0.4816, 0.9779, 0.5374], ["Ga", 0.2568, 0.7644, 0.5296], ["Y", 0.3674, 0.135, 0.6709], ["O", 0.8829, 0.8714, 0.9778], ["Y", 0.01, 0.1224, 0.6936], ["O", 0.7982, 0.4891, 0.961], ["O", 0.7626, 0.4824, 0.5465], ["O", 0.9588, 0.2143, 0.5357], ["O", 0.9741, 0.5964, 0.5629], ["Ga", 0.6712, 0.0614, 0.61], ["O", 0.3076, 0.6203, 0.8343], ["Y", 0.2454, 0.4567, 0.507], ["O", 0.062, 0.2959, 0.7634], ["O", 0.3439, 0.3891, 0.7554], ["Y", 0.9486, 0.4115, 0.5261]]}, "structure_after_r2scan": {"lattice_angstrom": [[11.106, 0.0, 0.0], [0.0, 11.106, 0.0], [0.0, 0.0, 32.004]], "sites_fractional": [["Si", 0.9872, 0.9805, 0.4323], ["Ge", 0.2623, 0.2619, 0.431], ["Si", 0.9906, 0.4688, 0.4319], ["Ge", 0.2453, 0.7733, 0.4308], ["Si", 0.4784, 0.9564, 0.4392], ["Ge", 0.7557, 0.2779, 0.4349], ["Si", 0.466, 0.4915, 0.4521], ["Ge", 0.7908, 0.7623, 0.4331], ["Si", 0.1227, 0.3676, 0.3868], ["Ge", 0.391, 0.1153, 0.395], ["Si", 0.1155, 0.8812, 0.3857], ["Ge", 0.3786, 0.6215, 0.3969], ["Si", 0.6076, 0.3891, 0.3948], ["Ge", 0.8722, 0.1274, 0.3947], ["Si", 0.6226, 0.8649, 0.3946], ["Ge", 0.8915, 0.6184, 0.3891], ["Si", 0.9977, 0.2425, 0.3467], ["Ge", 0.2515, 0.0061, 0.3474], ["Si", 0.0041, 0.7485, 0.3447], ["Ge", 0.2499, 0.5036, 0.348], ["Si", 0.5062, 0.2513, 0.3491], ["Ge", 0.7441, 0.9992, 0.3497], ["Si", 0.5011, 0.744, 0.349], ["Ge", 0.7432, 0.4986, 0.3484], ["Si", 0.1223, 0.125, 0.3036], ["Ge", 0.3778, 0.375, 0.3036], ["Si", 0.1223, 0.625, 0.3036], ["Ge", 0.3778, 0.875, 0.3036], ["Si", 0.6223, 0.125, 0.3036], ["Ge", 0.8778, 0.375, 0.3036], ["Si", 0.6223, 0.625, 0.3036], ["Ge", 0.8778, 0.875, 0.3036], ["Si", 0.0027, 0.0, 0.2603], ["Ge", 0.2472, 0.25, 0.2603], ["Si", 0.0027, 0.5, 0.2603], ["Ge", 0.2472, 0.75, 0.2603], ["Si", 0.5027, 0.0, 0.2603], ["Ge", 0.7472, 0.25, 0.2603], ["Si", 0.5027, 0.5, 0.2603], ["Ge", 0.7472, 0.75, 0.2603], ["Si", 0.1223, 0.375, 0.2169], ["Ge", 0.3778, 0.125, 0.2169], ["Si", 0.1223, 0.875, 0.2169], ["Ge", 0.3778, 0.625, 0.2169], ["Si", 0.6223, 0.375, 0.2169], ["Ge", 0.8778, 0.125, 0.2169], ["Si", 0.6223, 0.875, 0.2169], ["Ge", 0.8778, 0.625, 0.2169], ["Si", 0.0027, 0.25, 0.1735], ["Ge", 0.2472, 0.0, 0.1735], ["Si", 0.0027, 0.75, 0.1735], ["Ge", 0.2472, 0.5, 0.1735], ["Si", 0.5027, 0.25, 0.1735], ["Ge", 0.7472, 0.0, 0.1735], ["Si", 0.5027, 0.75, 0.1735], ["Ge", 0.7472, 0.5, 0.1735], ["Si", 0.1223, 0.125, 0.1301], ["Ge", 0.3778, 0.375, 0.1301], ["Si", 0.1223, 0.625, 0.1301], ["Ge", 0.3778, 0.875, 0.1301], ["Si", 0.6223, 0.125, 0.1301], ["Ge", 0.8778, 0.375, 0.1301], ["Si", 0.6223, 0.625, 0.1301], ["Ge", 0.8778, 0.875, 0.1301], ["Si", 0.0005, 0.0019, 0.0877], ["Ge", 0.2528, 0.2438, 0.0859], ["Si", 0.0007, 0.5022, 0.087], ["Ge", 0.2446, 0.7528, 0.0846], ["Si", 0.5028, 0.0037, 0.0845], ["Ge", 0.7458, 0.2524, 0.0843], ["Si", 0.496, 0.5039, 0.0839], ["Ge", 0.7434, 0.756, 0.0888], ["Si", 0.1222, 0.373, 0.0453], ["Ge", 0.3908, 0.133, 0.0371], ["Si", 0.1117, 0.8772, 0.0431], ["Ge", 0.3746, 0.6396, 0.0363], ["Si", 0.6107, 0.3706, 0.0404], ["Ge", 0.8857, 0.1269, 0.0418], ["Si", 0.6304, 0.8817, 0.0417], ["Ge", 0.8766, 0.6364, 0.0473], ["Si", 0.0292, 0.2339, 0.9997], ["Ge", 0.2304, 0.0155, 0.0015], ["Si", 0.9768, 0.7669, 0.9999], ["Ge", 0.2575, 0.4767, 0.9979], ["Si", 0.478, 0.2852, 0.9839], ["Ge", 0.7817, 0.9863, 0.9953], ["Si", 0.5319, 0.7465, 0.9969], ["Ge", 0.7244, 0.5298, 0.0079], ["O", 0.4954, 0.8284, 0.9573], ["O", 0.9715, 0.2882, 0.9562], ["Y", 0.4784, 0.7316, 0.8336], ["O", 0.0316, 0.673, 0.9667], ["Ga", 0.329, 0.2052, 0.5568], ["O", 0.1645, 0.7561, 0.4805], ["O", 0.6622, 0.0908, 0.7944], ["Ga", 0.0893, 0.1414, 0.5099], ["O", 0.0367, 0.0219, 0.7608], ["O", 0.5838, 0.1202, 0.6536], ["O", 0.3679, 0.8769, 0.8773], ["O", 0.6024, 0.6897, 0.7801], ["Ga", 0.0101, 0.6137, 0.7066], ["O", 0.9187, 0.5161, 0.8015], ["O", 0.3822, 0.3614, 0.545], ["Ga", 0.6911, 0.5815, 0.5054], ["Ga", 0.2175, 0.2556, 0.7514], ["O", 0.8787, 0.3869, 0.4525], ["Y", 0.6687, 0.0866, 0.7227], ["O", 0.8362, 0.9829, 0.7129], ["Y", 0.6076, 0.2928, 0.5364], ["Ga", 0.9228, 0.3969, 0.6657], ["Ga", 0.5091, 0.9026, 0.9081], ["O", 0.7355, 0.1936, 0.5841], ["O", 0.5461, 0.3334, 0.794], ["Y", 0.8588, 0.8306, 0.6614], ["Y", 0.0507, 0.1431, 0.8209], ["O", 0.3669, 0.3758, 0.4527], ["Y", 0.6671, 0.464, 0.9059], ["Y", 0.1343, 0.6089, 0.6066], ["O", 0.8216, 0.8517, 0.7994], ["Ga", 0.1716, 0.6633, 0.8611], ["Y", 0.4072, 0.8271, 0.6466], ["O", 0.0577, 0.5028, 0.4761], ["O", 0.8365, 0.2772, 0.7954], ["O", 0.8167, 0.9995, 0.6238], ["O", 0.2636, 0.6079, 0.5522], ["O", 0.854, 0.4178, 0.8879], ["O", 0.8993, 0.8745, 0.4541], ["Y", 0.3666, 0.0634, 0.8378], ["Ga", 0.9237, 0.3833, 0.7652], ["Y", 0.1472, 0.9588, 0.5996], ["O", 0.3153, 0.9364, 0.7049], ["Ga", 0.8998, 0.1051, 0.5805], ["Y", 0.4521, 0.5691, 0.563], ["Ga", 0.5847, 0.7422, 0.7248], ["O", 0.758, 0.0634, 0.9472], ["O", 0.5499, 0.3986, 0.6], ["O", 0.3184, 0.5182, 0.6294], ["O", 0.0355, 0.1535, 0.6177], ["Ga", 0.6327, 0.7705, 0.5809], ["O", 0.5159, 0.6996, 0.6122], ["Ga", 0.9166, 0.9141, 0.7581], ["Ga", 0.4918, 0.2979, 0.7393], ["O", 0.6462, 0.2857, 0.718], ["Ga", 0.9756, 0.4364, 0.8494], ["O", 0.1234, 0.7903, 0.5645], ["O", 0.3946, 0.5717, 0.4891], ["O", 0.9668, 0.9666, 0.5562], ["O", 0.8845, 0.0872, 0.8598], ["O", 0.205, 0.1005, 0.5489], ["O", 0.3983, 0.202, 0.9479], ["O", 0.42, 0.9085, 0.7971], ["O", 0.1871, 0.4341, 0.9481], ["Ga", 0.3977, 0.3766, 0.6221], ["Y", 0.9698, 0.7962, 0.523], ["O", 0.3997, 0.4085, 0.9874], ["O", 0.2291, 0.7633, 0.6429], ["O", 0.5357, 0.0565, 0.8845], ["O", 0.2871, 0.2511, 0.6137], ["O", 0.5394, 0.9874, 0.4836], ["Y", 0.3334, 0.5262, 0.6989], ["O", 0.0685, 0.0263, 0.4706], ["Ga", 0.828, 0.5739, 0.5923], ["O", 0.3831, 0.2686, 0.869], ["O", 0.1226, 0.8103, 0.8726], ["O", 0.803, 0.4586, 0.6323], ["Y", 0.4061, 0.4283, 0.8293], ["O", 0.5858, 0.3144, 0.9455], ["Ga", 0.2152, 0.9176, 0.9001], ["O", 0.6631, 0.2685, 0.8711], ["O", 0.5376, 0.5394, 0.8607], ["O", 0.0687, 0.3014, 0.8638], ["Y", 0.1588, 0.8225, 0.7027], ["Y", 0.7296, 0.9728, 0.8443], ["Ga", 0.1188, 0.2958, 0.6071], ["O", 0.0597, 0.5566, 0.8771], ["O", 0.7128, 0.2388, 0.4857], ["O", 0.4445, 0.6826, 0.7027], ["O", 0.5628, 0.9081, 0.7148], ["O", 0.5878, 0.4659, 0.4843], ["O", 0.2473, 0.1558, 0.7954], ["Y", 0.215, 0.2485, 0.9168], ["Y", 0.9898, 0.4992, 0.9406], ["O", 0.4773, 0.1353, 0.5509], ["Y", 0.6657, 0.3122, 0.6504], ["O", 0.1704, 0.6169, 0.7164], ["O", 0.1176, 0.3881, 0.5595], ["O", 0.3292, 0.9978, 0.6235], ["O", 0.3594, 0.8765, 0.4494], ["Ga", 0.6816, 0.251, 0.8121], ["O", 0.8019, 0.6876, 0.4845], ["O", 0.5944, 0.6845, 0.534], ["O", 0.6142, 0.8273, 0.8707], ["O", 0.8616, 0.2498, 0.6791], ["O", 0.9835, 0.6699, 0.6537], ["O", 0.1404, 0.15, 0.9795], ["O", 0.618, 0.6341, 0.9819], ["O", 0.2509, 0.9401, 0.954], ["O", 0.1857, 0.2569, 0.4816], ["O", 0.4403, 0.3408, 0.6781], ["O", 0.7419, 0.7186, 0.7085], ["Ga", 0.5172, 0.2147, 0.9027], ["O", 0.9141, 0.4819, 0.7175], ["O", 0.0731, 0.4178, 0.6442], ["O", 0.044, 0.9325, 0.6631], ["O", 0.599, 0.9338, 0.5773], ["O", 0.1951, 0.0728, 0.8757], ["O", 0.1903, 0.1895, 0.6995], ["O", 0.3719, 0.8556, 0.5492], ["O", 0.4562, 0.1292, 0.7343], ["Ga", 0.4281, 0.9628, 0.7449], ["Y", 0.8005, 0.6706, 0.7731], ["Y", 0.8381, 0.207, 0.9097], ["O", 0.7838, 0.7341, 0.6], ["O", 0.9718, 0.7597, 0.7364], ["Ga", 0.4788, 0.9727, 0.5364], ["Ga", 0.2554, 0.7611, 0.5285], ["Y", 0.3601, 0.1296, 0.6698], ["O", 0.8825, 0.8645, 0.9798], ["Y", 0.0015, 0.1109, 0.6911], ["O", 0.7936, 0.4936, 0.9593], ["O", 0.7581, 0.4787, 0.5458], ["O", 0.9561, 0.2098, 0.5355], ["O", 0.9668, 0.5946, 0.5616], ["Ga", 0.6671, 0.0559, 0.6094], ["O", 0.3047, 0.6112, 0.8347], ["Y", 0.2392, 0.4534, 0.5057], ["O", 0.062, 0.2957, 0.7673], ["O", 0.3391, 0.3804, 0.7537], ["Y", 0.9413, 0.4067, 0.5245]]}, "definitions": "The barrier for holes is the channel's valence edge less the insulator's, and that for electrons is the insulator's conduction edge less the channel's. By our own rule, the glass's valence edge passes over one filled level for every 20 anions, which in oxides usually puts it 0.2 to 0.7 eV under the highest, and with nitrogen can put it further. Its conduction edge passes over up to as many empty levels that are spread over fewer than ten atoms.", "run_times": ["r²SCAN and HSE06 on the channel's crystal in our DFT code (8 atoms): 40 s on 16 vCPUs (AMD EPYC).", "melt, quench and vibrations of the glass with PET-MAD, 6 runs (110 atoms): 2,255 to 2,352 s each on 4 vCPUs (AMD EPYC).", "r²SCAN relaxation of the glass in our DFT code, 6 runs (110 atoms): 158 to 882 s each on 16 vCPUs (AMD EPYC, Intel Xeon).", "levels of the glass in our DFT code, once with HSE06 and twice with dielectric-dependent PBE0, 6 runs (110 atoms): 280 to 1,529 s each on 16 vCPUs (AMD EPYC, Intel Xeon).", "melt and quench of the insulator on the channel with PET-MAD, 10 runs (229 atoms): 613 to 1,664 s each on 16 vCPUs (AMD EPYC, Intel Xeon).", "r²SCAN relaxation of the stack in our DFT code, 10 runs (229 atoms): 154 to 571 s each on 16 vCPUs (AMD EPYC, Intel Xeon)."]}